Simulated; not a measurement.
{"formula": "Re6P13", "space_group": "R-3", "property": "plasma frequency and Fermi velocity", "method": {"name": "r²SCAN", "program": "The DFT code and BoltzTraP2 26.3.1", "known_error": "In our tests on 28 metals, its plasma frequencies missed the measured ones by 13% in the median and were mostly too high, most of all in the magnets Fe and FeSn, at 1.7 and 2.6 times the measured."}, "notes": ["BoltzTraP2 interpolated the bands from 192 irreducible k-points. The sums over the Fermi surface are at 300 K, without spin–orbit coupling. The plasma frequency is Drude's, unscreened. All electrons are taken to have one mean free path λ, which isn't calculated. Correlations that make electrons heavier are left out."], "values": {"plasma_frequency_eV": 1.38, "rms_fermi_velocity_1e5_m_per_s": 1.66, "resistivity_times_mean_free_path_1e-16_ohm_m2": 46.7, "lowest_plasma_frequency_eV": 0.71, "highest_plasma_frequency_eV": 2.17, "resistivity_times_mean_free_path_along_best_axis_1e-16_ohm_m2": 19.1, "resistivity_times_mean_free_path_along_worst_axis_1e-16_ohm_m2": 167}, "structure": {"cell": {"a": 15.699, "c": 8.357}, "sites": [["Re", "18f", 0.023, 0.4669, 0.1458], ["Re", "18f", 0.0415, 0.1869, 0.1892], ["P", "6c", 0, 0, 0.1311], ["P", "18f", 0.0111, 0.8125, 0.0865], ["P", "18f", 0.0144, 0.6135, 0.1052], ["P", "18f", 0.0509, 0.142, 0.4454], ["P", "18f", 0.0716, 0.5315, 0.4286]], "relaxed_in": "r²SCAN", "starting_structure": "a calculated one from the Materials Project"}, "ground_state": {"method": "r²SCAN", "program": "dft", "energy_above_hull_meV_per_atom": 3, "magnetic_order": "none"}, "notes_on_the_results": {"notes": ["The plasma frequency is 0.71 eV in the ab plane and 2.17 along c, with a root mean square of 1.38. On their own k-mesh, these sums have 0.41 states per eV and atom at the Fermi level.", "The resistivity times λ is 167 × 10⁻¹⁶ Ω m² in the ab plane and 19.1 along c, with a harmonic mean of 46.7.", "The remaining notes are on the crystal's structure and ground state.", "The ground state's Fermi level lies about 0.3 eV below a gap of about 0.7 eV, with 4 holes between them for every 38 atoms."]}, "run_times": {"this_property": ["r²SCAN single point with band energies, 5 runs (38 atoms, 80 k-points): from 23 s (bands at 28 k-points) to 1.9 min (bands at 320 k-points) on 16 vCPUs (AMD EPYC), summing to 5.6 min.", "BoltzTraP2, band interpolation and Boltzmann transport, 3 runs (38 atoms, 8 bands): from 2 s (28 irreducible k-points) to 3 s (192 irreducible k-points) on 4 vCPUs (AMD EPYC), summing to 7 s.", "Together these used 90 vCPU-minutes."]}}